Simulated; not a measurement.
{"formula": "Mg3Pt2Au", "space_group": "P4/mmm", "property": "optical response and colour of a metal", "method": {"name": "r²SCAN", "program": "dft", "known_error": "In our tests on 21 metals, its reflectance near 633 nm missed the measured one by 4 percentage points in the median, but by 19 to 28 in copper, TiN and AuAl₂, and in an earlier test by 38 in VN."}, "notes": ["The spectrum is that of independent particles, without local fields or spin–orbit coupling. The free electrons' damping isn't calculated, but taken as 0.1 eV. The transitions between bands are smeared by 0.1 eV, and their lifetimes, which would smooth peaks and dips, are left out.", "A reflectance is a flat surface's at normal incidence, and the colour is that of its mirror reflection in daylight. They and ε are means over polarisations. The film is free-standing and has that mean ε, and the sunlight is AM1.5G. The sphere is far smaller than the wavelength, and a value for a range is a mean over photon energy.", "The lowest plasmon is taken as the first energy at which ε₁ rises through zero with an ε₂ under 2, or under 5 if that zero is sharp. The strongest peak of energy loss can lie far higher. Over 8 eV ε₁ often grazes zero, so the plasmon can be many eV wide, and another zero could have counted. Its energy hasn't been tested against measurement."], "values": {"unscreened_plasma_energy_of_free_electrons_eV": 6.72, "least_unscreened_plasma_energy_over_polarisations_eV": 6.25, "polarisation_of_plasmon_and_onset": "along c", "lowest_plasmon_eV": 15.77, "interband_onset_eV": null, "reflectance_percent": {"450 nm": 68, "550 nm": 70, "633 nm": 73, "650 nm": 73}, "permittivity_at_633_nm": {"ε1": -16, "ε2": 15}, "interband_ε2": {"0.5 eV": 117, "0.75 eV": 53, "1 eV": 34, "1.25 eV": 21, "1.5 eV": 17, "2 eV": 14, "3 eV": 7.4, "5 eV": 3.9}, "plasmonic_quality_−ε1/ε2_at_633_nm": 1.0, "colour_CIELAB": {"L*": 87, "a*": 2, "b*": 2, "C*": 3}, "sunlight_absorbed_by_an_opaque_piece_percent": 23, "daylight_through_a_10_nm_film_percent": 28, "width_of_hyperbolic_range_eV": 0.0, "absorption_of_a_small_sphere_in_water_um2_per_um3": {"400 to 700 nm": 18, "700 to 1350 nm": 3.1}, "mean_interband_ε2_from_800_to_2500_nm": 42}, "structure": {"cell": {"a": 3.036, "c": 10.49}, "sites": [["Mg", "1a", 0, 0, 0], ["Mg", "2g", 0, 0, 0.3213], ["Pt", "2h", 0.5, 0.5, 0.1622], ["Au", "1d", 0.5, 0.5, 0.5]], "relaxed_in": "r²SCAN", "starting_structure": "a calculated one from the Alexandria database"}, "ground_state": {"method": "r²SCAN", "program": "dft", "energy_above_hull_meV_per_atom": 9, "magnetic_order": "none"}, "notes_on_the_results": {"notes": ["The free electrons' plasma energy is 6.72 eV (6.3 across c and 7.6 along c). The plasmon is given for light polarised along c, where the crystal conducts best. That polarisation's ε₁ first rises through zero at 6.97 eV, but with an ε₂ of 2.5 that is too damped to count as a plasmon. With such a loss a zero counts only if its width is under a fifth of its energy, and this one's width is 2.85 eV. The lowest zero that is sharp, or has little loss, is the plasmon at 15.77 eV.", "For light polarised along c, the ε₂ of the transitions between bands is already over 1 at 0.3 eV, the lowest energy that is looked at, so no onset is given. A clear window, in which it stays under 1 just above the plasmon, is looked for only where the plasmon lies under 5 eV.", "At 633 nm, depending on the polarisation, it reflects 71% across c and 78% along c, a contrast of 7 points.", "The absorption of a small sphere of it in water has no strong, clear peak between 0.5 and 5 eV, but rises to 103 μm² per μm³ by 5 eV. The sphere's plasmon needs ε₁ near −3.5 and a small ε₂.", "From 6.98 eV to 7.45 eV, ε₁ is negative for one polarisation and positive for another. But to count as hyperbolic it has to be larger in size than ε₂ in both, and no such range is 0.05 eV wide. Within that stretch it comes nearest at 7.15 eV, where ε is −0.26 + 2.9i across c and 0.23 + 2.6i along c."]}, "run_times": {"this_property": ["r²SCAN single point with independent-particle optics (6 atoms, 588 k-points, 147-point k-mesh for the optics, 84 bands, k·p interpolation between the k-points): 41 s on 4 vCPUs (AMD EPYC)."]}}